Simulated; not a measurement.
{"material": "AgMg(110) on ScB₂(10−11) (aluminium diboride structure)", "family": "metal films on borides", "design": {"metal": "AgMg(110)", "substrate": "ScB2(10-11)"}, "interface": "AgMg(110) on ScB₂(10−11) (aluminium diboride structure)", "metal_structure": "caesium chloride", "model": "A clean film on a clean face, at 0 K. It is strained to a common cell with at least six of its atoms to a layer, and never to a smaller one or a multiple of that, even where the two lattices match, so it usually meets the face at many different sites. The work of adhesion is the work to part them, or twice the metal's surface energy if that is less. The contact angle follows from it by the Young–Dupré equation.", "method": "r²SCAN+rVV10 with PAW at 450 eV, in the DFT code. The learned potential PET-MAD searched for the face's reconstruction and the film's placing, and DFT relaxed the lowest that it found, with the ceramic's lower half held and the film's outer layers rigid. There is no dipole correction. Each material's crystal and surface energy, and an insulator's band edges, were calculated once beforehand, and aren't among this design's timed runs.", "check_against_measurements": {"summary": "The work of adhesion was compared with published wetting, mostly read at second hand (Samsonov 1973, Passerone 2006 and 2007, and others). Nearly all is of liquid drops, whose works were divided by 0.78, the median ratio of the liquids' measured tensions to the calculated surface energies. On 18 pairs, changes were 1.21 J/m² off, against 1.36 for predicting none. All 18 were calculated to wet fully, though 13 were measured at over 90°, perhaps on oxidised faces. Each value is then twice the metal's surface energy, whatever the substrate. With one disputed pair, Cu on TiB₂, the method is no better than predicting no change. The height is unchecked. Those pairs are all on TiB₂, ZrB₂ and HfB₂, so the other borides are unchecked, as are films of Sb, Bi and compounds.", "properties": {"work of adhesion": {"bar": "missed, with an error in a change of 1.21 J/m² where at most 0.45 was allowed, and 55% of signs right where 80% were needed", "least_change_taken_as_resolved": "1.3 J/m²"}}}, "known_limit": "The work to part is the strained film's, while the metal's surface energy is the unstrained one. The contact angle, the cap on the work of adhesion and any interface energy therefore mix the two, and may be biased where the strain changes the film's area by over 5%, as it does in this cell. The size of that bias wasn't calculated.", "warnings": ["The film is perfectly ordered, and none of its elements is let gather at a face. Its contact angle is only formal."], "work_of_adhesion_J_per_m2": 1.89, "work_to_part_J_per_m2": 1.89, "work_to_part_before_sides_relax_J_per_m2": 2.26, "work_to_part_by_PET_MAD_J_per_m2": 1.81, "given_back_as_sides_relax_J_per_m2": {"film": 0.24, "ceramic": 0.13}, "contact_angle_degrees": 43, "metal_surface_energy_J_per_m2": 1.09, "ceramic_surface_energy_mean_of_both_faces_J_per_m2": 2.68, "first_layer_above_highest_ceramic_atom_angstrom": 2.23, "first_layer_to_nearest_ceramic_atom": {"Ag–B": {"least_angstrom": 2.34, "mean_angstrom": 2.75, "film_atoms": 6, "film_atoms_near_the_least": 4, "near_means_within_angstrom": 0.35}, "Ag–Sc": {"least_angstrom": 2.9, "mean_angstrom": 3.0, "film_atoms": 6, "film_atoms_near_the_least": 6, "near_means_within_angstrom": 0.35}, "Mg–B": {"least_angstrom": 2.35, "mean_angstrom": 2.7, "film_atoms": 6, "film_atoms_near_the_least": 4, "near_means_within_angstrom": 0.35}, "Mg–Sc": {"least_angstrom": 2.99, "mean_angstrom": 3.07, "film_atoms": 6, "film_atoms_near_the_least": 5, "near_means_within_angstrom": 0.35}}, "in_the_top_angstrom_of_a_cell_of_the_bare_face": "2 B and 1 Sc", "area_angstrom2": 83.7, "film_principal_strains": [-0.0437, -0.0451], "angle_as_laid_between_film_shortest_in_plane_bond_and_face_shortest_repeat_degrees": 15.8, "k_mesh": [3, 3, 1], "crystals": ["ScB₂ is indexed in P6/mmm, with a = 3.139 Å, c = 3.518 Å, as DFT relaxed it. It started from the Crystallography Open Database's entry 1510831, which PET-MAD relaxed first.", "AgMg is indexed in Pm-3m, with a = 3.288 Å, as DFT relaxed it. It started from the Crystallography Open Database's entry 1509456, which PET-MAD relaxed first."], "structure_relaxed_by_PET_MAD": {"cell_angstrom": [[3.136, -8.881, 0.0], [7.34, 5.921, 0.0], [0.0, 0.0, 27.357]], "elements": ["B", "B", "B", "B", "B", "B", "Sc", "Sc", "Sc", "Sc", "Sc", "Sc", "B", "B", "B", "B", "B", "B", "B", "B", "B", "B", "B", "B", "Sc", "Sc", "Sc", "Sc", "Sc", "Sc", "B", "B", "B", "B", "B", "B", "B", "B", "B", "B", "B", "B", "Sc", "Sc", "Sc", "Sc", "Sc", "Sc", "B", "B", "B", "B", "B", "B", "B", "B", "B", "B", "B", "B", "Sc", "Sc", "Sc", "Sc", "Sc", "Sc", "B", "B", "B", "B", "B", "B", "Mg", "Mg", "Mg", "Mg", "Mg", "Mg", "Ag", "Ag", "Ag", "Ag", "Ag", "Ag", "Mg", "Mg", "Mg", "Mg", "Mg", "Mg", "Ag", "Ag", "Ag", "Ag", "Ag", "Ag", "Mg", "Mg", "Mg", "Mg", "Mg", "Mg", "Ag", "Ag", "Ag", "Ag", "Ag", "Ag", "Mg", "Mg", "Mg", "Mg", "Mg", "Mg", "Ag", "Ag", "Ag", "Ag", "Ag", "Ag"], "positions_angstrom": [[5.439, 0.257, 5.5], [1.769, -2.703, 5.5], [4.393, 3.217, 5.5], [0.724, 0.257, 5.5], [6.484, -2.703, 5.5], [2.814, -5.664, 5.5], [7.848, 1.108, 5.573], [4.179, -1.853, 5.573], [6.803, 4.068, 5.573], [3.134, 1.108, 5.573], [8.894, -1.853, 5.573], [5.224, -4.813, 5.573], [5.46, 1.929, 5.987], [1.791, -1.031, 5.987], [7.551, -3.991, 5.987], [3.881, -6.952, 5.987], [6.506, -1.031, 5.987], [2.836, -3.991, 5.987], [6.576, 2.323, 7.416], [2.906, -0.637, 7.416], [8.667, -3.598, 7.416], [4.997, -6.558, 7.416], [7.622, -0.637, 7.416], [3.952, -3.598, 7.416], [5.23, 0.182, 7.844], [1.56, -2.778, 7.844], [4.184, 3.142, 7.844], [0.515, 0.182, 7.844], [6.275, -2.778, 7.844], [2.605, -5.739, 7.844], [7.583, 1.013, 8.146], [3.914, -1.948, 8.146], [6.538, 3.973, 8.146], [2.868, 1.013, 8.146], [8.629, -1.948, 8.146], [4.959, -4.908, 8.146], [8.612, 1.371, 9.603], [4.943, -1.586, 9.608], [7.561, 4.336, 9.598], [3.893, 1.38, 9.614], [9.655, -1.587, 9.617], [5.988, -4.54, 9.633], [6.252, 2.215, 9.925], [2.582, -0.75, 9.941], [8.336, -3.701, 9.958], [4.675, -6.677, 9.96], [7.299, -0.753, 9.958], [3.634, -3.717, 9.899], [4.918, 0.075, 10.322], [1.259, -2.892, 10.302], [3.869, 3.044, 10.342], [0.206, 0.069, 10.325], [5.969, -2.883, 10.348], [2.297, -5.855, 10.322], [5.995, 0.468, 11.724], [2.314, -2.535, 11.72], [4.928, 3.431, 11.787], [1.244, 0.408, 11.801], [7.001, -2.496, 11.824], [3.359, -5.48, 11.761], [8.351, 1.31, 12.117], [4.638, -1.68, 12.101], [7.291, 4.228, 12.059], [3.63, 1.258, 12.118], [9.382, -1.663, 12.155], [5.682, -4.652, 12.231], [5.976, 2.127, 12.304], [2.276, -0.902, 12.392], [8.044, -3.78, 12.424], [4.392, -6.817, 12.371], [7.011, -0.81, 12.423], [3.368, -3.812, 12.242], [4.035, -9.02, 14.423], [11.501, -8.939, 14.787], [6.244, -7.148, 15.014], [6.605, -12.46, 14.572], [8.514, -5.488, 14.293], [9.291, -10.825, 14.642], [6.58, -9.76, 14.672], [3.716, -6.273, 14.559], [8.92, -8.178, 14.207], [6.099, -4.527, 15.127], [3.839, -11.96, 14.804], [8.725, -2.917, 14.731], [5.272, -10.946, 17.065], [2.508, -7.504, 17.042], [7.756, -8.936, 17.068], [4.836, -5.536, 17.244], [10.102, -7.028, 17.094], [7.416, -3.493, 17.229], [5.09, -8.296, 17.174], [5.406, -13.642, 16.951], [7.53, -6.174, 17.207], [7.882, -11.657, 17.057], [9.999, -4.32, 16.942], [10.349, -9.715, 17.189], [3.864, -9.21, 19.533], [11.548, -8.717, 19.533], [6.311, -7.237, 19.533], [6.655, -12.664, 19.533], [8.757, -5.263, 19.533], [9.102, -10.69, 19.533], [6.483, -9.95, 19.533], [3.692, -6.497, 19.533], [8.93, -7.977, 19.533], [6.138, -4.523, 19.533], [4.036, -11.924, 19.533], [8.585, -2.55, 19.533], [5.26, -10.937, 21.857], [2.469, -7.484, 21.857], [7.706, -8.964, 21.857], [4.915, -5.51, 21.857], [10.153, -6.99, 21.857], [7.362, -3.536, 21.857], [5.088, -8.224, 21.857], [5.432, -13.651, 21.857], [7.534, -6.25, 21.857], [7.878, -11.677, 21.857], [9.98, -4.276, 21.857], [10.325, -9.704, 21.857]]}, "structure_relaxed_by_DFT": {"cell_angstrom": [[3.136, -8.881, 0.0], [7.34, 5.921, 0.0], [0.0, 0.0, 27.357]], "elements": ["B", "B", "B", "B", "B", "B", "Sc", "Sc", "Sc", "Sc", "Sc", "Sc", "B", "B", "B", "B", "B", "B", "B", "B", "B", "B", "B", "B", "Sc", "Sc", "Sc", "Sc", "Sc", "Sc", "B", "B", "B", "B", "B", "B", "B", "B", "B", "B", "B", "B", "Sc", "Sc", "Sc", "Sc", "Sc", "Sc", "B", "B", "B", "B", "B", "B", "B", "B", "B", "B", "B", "B", "Sc", "Sc", "Sc", "Sc", "Sc", "Sc", "B", "B", "B", "B", "B", "B", "Mg", "Mg", "Mg", "Mg", "Mg", "Mg", "Ag", "Ag", "Ag", "Ag", "Ag", "Ag", "Mg", "Mg", "Mg", "Mg", "Mg", "Mg", "Ag", "Ag", "Ag", "Ag", "Ag", "Ag", "Mg", "Mg", "Mg", "Mg", "Mg", "Mg", "Ag", "Ag", "Ag", "Ag", "Ag", "Ag", "Mg", "Mg", "Mg", "Mg", "Mg", "Mg", "Ag", "Ag", "Ag", "Ag", "Ag", "Ag"], "positions_angstrom": [[5.439, 0.257, 5.5], [1.769, -2.703, 5.5], [4.393, 3.217, 5.5], [0.724, 0.257, 5.5], [6.484, -2.703, 5.5], [2.814, -5.664, 5.5], [7.848, 1.108, 5.573], [4.179, -1.853, 5.573], [6.803, 4.068, 5.573], [3.134, 1.108, 5.573], [8.894, -1.853, 5.573], [5.224, -4.813, 5.573], [5.46, 1.929, 5.987], [1.791, -1.031, 5.987], [7.551, -3.991, 5.987], [3.881, -6.952, 5.987], [6.506, -1.031, 5.987], [2.836, -3.991, 5.987], [6.576, 2.323, 7.416], [2.906, -0.637, 7.416], [8.667, -3.598, 7.416], [4.997, -6.558, 7.416], [7.622, -0.637, 7.416], [3.952, -3.598, 7.416], [5.23, 0.182, 7.844], [1.56, -2.778, 7.844], [4.184, 3.142, 7.844], [0.515, 0.182, 7.844], [6.275, -2.778, 7.844], [2.605, -5.739, 7.844], [7.583, 1.013, 8.146], [3.914, -1.948, 8.146], [6.538, 3.973, 8.146], [2.868, 1.013, 8.146], [8.629, -1.948, 8.146], [4.959, -4.908, 8.146], [8.617, 1.375, 9.592], [4.954, -1.58, 9.596], [7.568, 4.34, 9.585], [3.906, 1.387, 9.606], [9.662, -1.586, 9.603], [6.0, -4.535, 9.616], [6.271, 2.222, 9.905], [2.599, -0.746, 9.916], [8.355, -3.696, 9.932], [4.694, -6.667, 9.929], [7.315, -0.749, 9.935], [3.647, -3.71, 9.876], [4.931, 0.08, 10.316], [1.258, -2.884, 10.297], [3.884, 3.051, 10.329], [0.21, 0.074, 10.316], [5.981, -2.878, 10.328], [2.307, -5.848, 10.312], [6.028, 0.478, 11.696], [2.352, -2.51, 11.671], [4.965, 3.441, 11.733], [1.282, 0.431, 11.751], [7.037, -2.489, 11.783], [3.392, -5.465, 11.703], [8.368, 1.324, 12.106], [4.656, -1.681, 12.072], [7.307, 4.235, 12.05], [3.638, 1.265, 12.109], [9.41, -1.661, 12.132], [5.69, -4.641, 12.203], [5.997, 2.128, 12.275], [2.307, -0.868, 12.35], [8.075, -3.789, 12.371], [4.416, -6.79, 12.313], [7.038, -0.804, 12.392], [3.391, -3.792, 12.198], [4.074, -9.08, 14.466], [11.527, -8.949, 14.775], [6.281, -7.18, 15.029], [6.587, -12.505, 14.546], [8.501, -5.507, 14.268], [9.328, -10.828, 14.632], [6.612, -9.777, 14.604], [3.744, -6.346, 14.507], [8.933, -8.171, 14.19], [6.093, -4.545, 15.091], [3.819, -11.985, 14.742], [8.764, -2.958, 14.662], [5.277, -10.953, 17.013], [2.512, -7.523, 16.987], [7.763, -8.956, 17.012], [4.843, -5.552, 17.214], [10.124, -7.053, 17.074], [7.423, -3.499, 17.181], [5.098, -8.305, 17.175], [5.426, -13.649, 16.931], [7.563, -6.182, 17.189], [7.885, -11.673, 17.021], [9.996, -4.353, 16.916], [10.348, -9.731, 17.169], [3.864, -9.211, 19.504], [11.548, -8.718, 19.504], [6.31, -7.238, 19.504], [6.654, -12.665, 19.504], [8.756, -5.264, 19.504], [9.101, -10.691, 19.504], [6.482, -9.951, 19.504], [3.691, -6.497, 19.504], [8.929, -7.978, 19.504], [6.138, -4.524, 19.504], [4.036, -11.925, 19.504], [8.584, -2.55, 19.504], [5.259, -10.938, 21.828], [2.468, -7.484, 21.828], [7.706, -8.964, 21.828], [4.914, -5.511, 21.828], [10.152, -6.991, 21.828], [7.361, -3.537, 21.828], [5.087, -8.224, 21.828], [5.431, -13.652, 21.828], [7.533, -6.251, 21.828], [7.878, -11.678, 21.828], [9.98, -4.277, 21.828], [10.324, -9.704, 21.828]]}, "run_times": ["search of a film's placings with PET-MAD (120 atoms): 59 s on 16 vCPUs (Intel Xeon).", "r²SCAN+rVV10 relaxation of a slab, 5 runs (48 to 120 atoms): 34 to 302 s each on 16 vCPUs (AMD EPYC)."]}